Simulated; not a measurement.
{"formula": "Tl10Hg3Cl16", "space_group": "I4/m", "property": "band gap", "method": {"name": "HSE06, without phonons or spin–orbit coupling, but for the values that name the coupling", "program": "dft", "known_error": "In our tests on 150 semiconductors to which it gave 1 to 4 eV, HSE06 missed the measured gap by 0.3 eV on average, and was up to about 1 eV too narrow in ionic ones."}, "notes": ["The change that spin–orbit coupling makes to the gap is from HSE06 made self-consistent with it.", "In our tests on five halides of Tl or Pb, HSE06's gap with the coupling was 0.4 to 1.0 eV narrower than the measured one.", "Coordinates of k are in the reciprocal axes of the conventional cell."], "values": {"band_gap_eV": 3.31, "gap_type": "indirect", "valence_top_at": "zone-boundary point k = (0, 0, 1)", "conduction_bottom_at": "Γ", "least_direct_gap_eV": 3.34, "least_direct_gap_at": "Γ", "band_gap_with_spin_orbit_eV": 3.26, "gap_type_with_spin_orbit": "indirect, but nearly direct", "least_direct_gap_with_spin_orbit_eV": 3.28}, "structure": {"cell": {"a": 8.306, "c": 23.699}, "sites": [["Tl", "4e", 0, 0, 0.2632], ["Tl", "16i", 0.1326, 0.3363, 0.4105], ["Hg", "2a", 0, 0, 0], ["Hg", "4d", 0, 0.5, 0.25], ["Cl", "4e", 0, 0, 0.1002], ["Cl", "4e", 0, 0, 0.3993], ["Cl", "8h", 0.1512, 0.3257, 0], ["Cl", "16i", 0.173, 0.665, 0.3148]], "relaxed_in": "r²SCAN+rVV10", "starting_structure": "a calculated one from the Materials Project"}, "ground_state": {"method": "r²SCAN+rVV10", "program": "dft", "energy_above_hull_meV_per_atom": 9, "band_gap_eV": 2.7, "band_gap_with_spin_orbit_eV": 2.65, "magnetic_order": "none"}, "notes_on_the_results": {"notes": ["At their nearest, the two edges' k-points lie 0.27 Å⁻¹ apart."]}, "run_times": {"this_property": ["HSE06 single point with band energies (29 atoms, 16 k-points, bands at 2 k-points): 39 s on 32 vCPUs (AMD EPYC).", "HSE06 single point with band energies (29 atoms, 9 k-points, bands at 1 k-point): 26 s on 16 vCPUs (AMD EPYC).", "HSE06+SOC single point with band energies (29 atoms, 9 k-points, bands at 1 k-point): 1.8 min on 32 vCPUs (AMD EPYC).", "Together these used 85 vCPU-minutes."]}}